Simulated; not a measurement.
{"formula": "LaAuGe0.75Sn0.25", "space_group": "P6_3mc", "property": "random alloy", "of": {"alloy": "LaAuGe1-xSnx", "x": 0.25}, "method": {"name": "r²SCAN on a special quasirandom cell of 60 atoms, at 0 K and without the entropy of mixing", "program": "The DFT code, and icet 4.0 for the arrangement", "known_error": "We have no test on such alloys, and in our tests on eight alloys of two metals, the mixing energy missed the measured or fitted one by 17 meV per atom on average, and by 48 in Cu–Au."}, "notes": ["Neither end member was found to have moments, and the cell was calculated without spin.", "The distances are means over each shared site's 3 nearest atoms.", "r²SCAN puts grey tin, the reference for Sn, about 0.1 eV per atom too far below white tin, the metal (against the real difference in Mehl et al., arXiv:2010.07168). So a metal's formation energy can be about 0.1 eV too high for each Sn atom, as our fit to measured intermetallics also finds, with a wide scatter. That changes its energy above the hull only where elemental Sn is a competing phase."], "structure": {"cell": {"a": 4.551, "c": 8.233}, "sites": [["La", "2a", 0, 0, 0], ["Au", "2b", "1/3", "2/3", 0.2344], [{"Ge": 0.75, "Sn": 0.25}, "2b", "1/3", "2/3", 0.7727]], "relaxed_in": "r²SCAN", "starting_structure": "one between the relaxed LaAuGe and LaAuSn, both begun in the structure of LaAuGe, which is a measured one from the Crystallography Open Database"}, "values": {"mixing_energy_meV_per_atom": 9.2, "interaction_parameter_eV_per_shared_site": 0.148, "formation_energy_eV_per_atom": -0.963, "density_g_per_cm3": 9.45, "volume_Å3_per_atom": 24.61, "volume_above_vegards_law_percent": 0.3, "mean_nearest_neighbour_distances_Å": {"Au–Ge": 2.62, "Au–Sn": 2.74}}, "ground_state": {"method": "r²SCAN", "program": "dft", "energy_above_hull_meV_per_atom": 9}, "notes_on_the_results": {"notes": ["The mixing energy takes the end members on the cell's own k-points, and would be 9.2 meV per atom with them on their usual meshes. In our tests on small cells of metals, the k-points left errors of up to 4 meV per atom in the mixing energy.", "The structure is the supercell's average, in LaAuGe's symmetry, and the atoms lie up to 0.18 Å from its sites. A learned potential took the relaxation's first steps, and DFT finished it.", "The formation energy is relative to double hcp La, fcc Au, diamond Ge and grey Sn."]}, "run_times": {"this_property": ["r²SCAN single point, 6 runs (6 atoms): from 9 s (75 k-points, spin-polarised) to 18 s (726 k-points) on 4 vCPUs, summing to 72 s.", "r²SCAN relaxation, 2 runs (6 atoms): 19 s (144 k-points, 6 steps) and 23 s (405 k-points, 7 steps) on 4 vCPUs.", "r²SCAN relaxation (6 atoms, 726 k-points, 6 steps): 11 s on 16 vCPUs (AMD EPYC).", "r²SCAN single point with band energies, 3 runs (6 atoms, 405 k-points): from 15 s (bands at 25 k-points) to 29 s (bands at 147 k-points) on 4 vCPUs, summing to 61 s.", "r²SCAN single point with band energies (6 atoms, 405 k-points, bands at 417 k-points): 13 s on 16 vCPUs (AMD EPYC).", "r²SCAN single point with density of states (6 atoms, 196 k-points, 1,568-point k-mesh for the density of states): 18 s on 4 vCPUs (Intel Xeon).", "r²SCAN+SOC single point with density of states (6 atoms, 196 k-points, 1,568-point k-mesh for the density of states): 23 s on 16 vCPUs (AMD EPYC).", "r²SCAN+SOC single point with band energies (6 atoms, 196 k-points, bands at 11 k-points): 39 s on 4 vCPUs (Intel Xeon).", "The learned potential PET-MAD, first guess at the structure, which DFT may not use (6 atoms): 12 s on 4 vCPUs (AMD EPYC).", "r²SCAN single point, 6 runs (6 atoms): from 5 s (320 k-points, light settings) to 11 s (726 k-points) on 4 vCPUs (AMD EPYC), summing to 44 s.", "r²SCAN single point, 3 runs: from 25 s (6 atoms, 640 k-points) to 2.7 min (60 atoms, 64 k-points) on 16 vCPUs, summing to 3.8 min.", "r²SCAN relaxation, 2 runs (6 atoms, 7 steps): 11 s (144 k-points) and 13 s (320 k-points) on 4 vCPUs (AMD EPYC).", "r²SCAN relaxation (60 atoms, 36 k-points, 6 steps): 4.7 min on 16 vCPUs (AMD EPYC).", "r²SCAN single point with band energies, 2 runs (6 atoms, 320 k-points): 7 s (bands at 11 k-points) and 12 s (bands at 128 k-points) on 4 vCPUs (AMD EPYC).", "r²SCAN single point with band energies (6 atoms, 320 k-points, bands at 384 k-points): 8 s on 16 vCPUs (Intel Xeon).", "The learned potential PET-MAD, relaxations of the shaken end members, with the choice of their supercell, 2 runs: 1.7 min (60 atoms) and 2.3 min (96 atoms) on 4 vCPUs (AMD EPYC).", "HSE06 single point with band energies, 2 runs (6 atoms, 144 k-points, bands at 5 k-points): 26 to 31 s each on 16 vCPUs (AMD EPYC).", "icet and the learned potential PET-MAD, search for a special quasirandom structure, and its relaxation to start DFT from (60 atoms): 32 s on 4 vCPUs (AMD EPYC).", "Together these used 3.4 vCPU-hours.", "Of these, the runs added for a random alloy's supercell (methods run: r²SCAN, a learned potential, HSE06) used 3.3 vCPU-hours.", "A calculation may also rest on runs that weren't added for it.", "Its runs, timed or not, include those on its pure end members."]}}